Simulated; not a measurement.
{"formula": "FeB", "space_group": "Pnma", "property": "relaxed structure and ground state", "method": {"name": "vdW-DF3-opt2", "program": "VASP 6.6.1", "in_general": "The crystal is relaxed with density functional theory in VASP, a plane-wave PAW code, using vdW-DF3-opt2, a nonlocal van der Waals functional, with spin. DFT starts from a learned potential's guess (PET-MAD or PET-OMat) where that lies near the starting structure, and from the starting structure too where the guess goes far. A few collinear magnetic orders are tried wherever a moment survives, and the relaxation keeps the starting symmetry unless such an order lowers it. All this is at 0 K, for perfectly ordered crystals, without zero-point energy, spin–orbit coupling or a Hubbard U. VASP gives the energies, forces and stresses, and our own optimiser moves the atoms and the cell, with the stress corrected for the finite cutoff.", "caveats": ["This functional's exchange is a GGA's, which makes a magnetic insulator's gap far too narrow, or closes it. In our test rev-vdW-DF2 gave NiCl₂ 1.0 eV, where HSE06 gave 4.2."]}, "notes": ["This functional's exchange is a GGA's, which makes a magnetic insulator's gap far too narrow, or closes it. In our test rev-vdW-DF2 gave NiCl₂ 1.0 eV, where HSE06 gave 4.2."], "values": {"volume_Å3_per_atom": 7.84, "density_g_per_cm3": 7.06, "formation_energy_eV_per_atom": -0.386, "band_gap_eV": 0.0, "magnetic_order": "ferromagnetic", "net_spin_moment_μB_per_formula_unit": 1.14, "largest_atomic_spin_moment_μB": 1.16}, "structure": {"cell": {"a": 5.378, "b": 2.936, "c": 3.972}, "sites": [["Fe", "4c", 0.1778, 0.25, 0.1202], ["B", "4c", 0.0349, 0.25, 0.6199]], "relaxed_in": "vdW-DF3-opt2", "starting_structure": "a measured one from the Crystallography Open Database", "before_relaxation": {"space_group": "Pnma", "cell": {"a": 5.502, "b": 2.948, "c": 4.06}, "sites": [["Fe", "4c", 0.1771, 0.25, 0.1199], ["B", "4c", 0.0363, 0.25, 0.6141]]}}, "measured": ["Measured at 300 K: a = 5.502 Å, b = 2.948 Å and c = 4.060 Å (Bocarsly et al., Chemistry of Materials, 2019; COD 4003012). The relaxed volume is 4.8% smaller. In the measured cell, the relaxed fractional coordinates put every atom within 0.03 Å of its measured place."], "notes_on_the_results": {"notes": ["Relaxed FeB: space group Pnma, 8 atoms in the primitive cell, 7.84 Å³ per atom, 7.06 g/cm³", "Neighbours: Fe has 7 B (6 at 2.13 and 1 at 2.14 Å) and 10 Fe (6 at 2.59, 2 at 2.88 and 2 at 2.94 Å). B has 2 B at 1.79 Å (110° apart) and 7 Fe (6 at 2.13 and 1 at 2.14 Å).", "Formation energy: −0.386 eV per atom, from ferromagnetic bcc Fe (space group Im-3m) and α-rhombohedral B (space group R-3m).", "Magnetism: ferromagnetic, with a net moment of 1.14 μB per formula unit (μ₀M = 0.844 T). The moments within atomic spheres, whose radii are about 0.4 of each atom's shortest bond and so grow with it, are Fe 1.16, B −0.04 μB.", "This is the lowest state found from 19 collinear starts. On the structure relaxed from parallel spins, rougher runs with fewer k-points give the states these energies in meV per Fe, by the share of Fe–Fe pairs that are opposed: parallel, 0; 1/3 at 2.59 Å and half at 2.88 Å, +38; 5/12 at 2.59 Å and 1/4 at 2.88 Å, +47; 1/3 at 2.59 Å and all at 2.88 Å, +63; all at 2.59 Å and none at 2.88 Å, +63. With each relaxed and with the full k-points, the best other state lies 26 meV per Fe higher. The list leaves out further states, from +79 up.", "Band gap (vdW-DF3-opt2): none, so it is a metal. The density of states at the Fermi level, averaged over about 0.1 eV, is 0.83 per eV per atom. Its spin polarisation is 77%, in favour of the minority spin."]}, "run_times": {"this_calculation": ["VASP, vdW-DF3-opt2 single point, 16 runs (8 atoms): from 37 s (72 k-points, spin-polarised, light settings) to 2.2 min (700 k-points, spin-polarised) on 16 vCPUs, summing to 17 min.", "VASP, vdW-DF3-opt2 single point, 12 runs (spin-polarised): from 2.2 min (16 atoms, 180 k-points, light settings) to 21 min (32 atoms, 96 k-points, light settings) on 32 vCPUs, summing to 86 min.", "The learned potential PET-OMat, finite-difference Hessian to precondition DFT's relaxation, 4 runs: from 9 s (8 atoms) to 16 s (32 atoms) on 4 vCPUs (AMD EPYC), summing to 53 s.", "VASP, vdW-DF3-opt2 relaxation (8 atoms, 280 k-points, spin-polarised, 4 steps): 4.2 min on 16 vCPUs (Intel Xeon).", "VASP, vdW-DF3-opt2 relaxation, 3 runs (spin-polarised): from 8.5 min (16 atoms, 150 k-points, 4 steps) to 26 min (32 atoms, 84 k-points, 4 steps) on 32 vCPUs (AMD EPYC), summing to 53 min.", "VASP, vdW-DF3-opt2 single point with band energies (8 atoms, 700 k-points, bands at 310 k-points, spin-polarised): 4.8 min on 16 vCPUs (AMD EPYC).", "Together these used 81 vCPU-hours."]}}